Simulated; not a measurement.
{"property": "core-level binding energies and their shifts (XPS)", "surface": "bare AlN(10-10)", "species": "Hhfac (hexafluoroacetylacetone (enol)), after a reaction on the surface. It is split into C5H2F5O2 (bonded to the surface's Al and N) and F (bonded to the surface's Al). Within the adsorbate 1 O–H and 1 C–F bonds opened and 1 O–H bond formed.", "structure_from": "r²SCAN+rVV10 in our DFT code relaxed it, after a search with a learned potential. That search was for the whole adsorbate and met this product on the way, so other products may lie lower, and the barrier to it wasn't calculated. In that functional it lies at -5.48 eV from the clean slab and the free adsorbate.", "series": ["Core levels of the products of the adsorption of Hhfac on the bare nonpolar faces of hexagonal semiconductors, changing the compound"], "slab": "The slab was cut from the bulk crystal, with 4 bilayers and a bare, relaxed back. The lowest 2 are held. Here its cell has 48 Al, 48 N, 2 O, 5 C, 6 F and 2 H in all, on 0.93 nm², which makes 1.08 of the added species per nm².", "definition": "A binding energy is the energy that takes one electron out of that atom's core shell, with the other electrons relaxed and the nuclei held, as in the main line of an X-ray photoelectron spectrum (XPS). It counts from the clean face's vacuum level, with the substrate's own lines held where they are on the clean face, as spectra are aligned in practice. A measured spectrum counts from the sample's Fermi level, and so lies several eV lower, so it's the distances between the lines here, the substrate's included, that compare with one. A shift is this line less the other, so that a positive one is a higher binding energy. Its initial-state part is the change in the depth of the shell's Kohn–Sham level without a hole, and its final-state part is the rest, which is negative where the hole is better screened. Satellites, multiplets and vibrations are left out.", "method": "Plane-wave PAW DFT in VASP 6.6.1, in r²SCAN, HSE06 and PBEsol, all on that one structure, with a cutoff of 450 eV, real-space projectors, Gaussian smearing of 0.05 eV, the Γ point, and the Coulomb kernel cut off across the vacuum. The PAW files are Al_GW, N_GW, O, C, F and H. Each energy is the difference of two self-consistent total energies, with and without the hole (ΔSCF). The hole is spherical and has no spin, and the rest of the core is frozen. The runs have no spin. The electron leaves the slab. Our own classical correction turns the thin slab, with a hole in every cell, into a thick solid with one hole. It treats the hole as a charge in a layered dielectric (after Komsa and Pasquarello, Phys. Rev. Lett. 110, 095505, 2013), whose permittivity is the slab's own answer to a field in r²SCAN. With a hole the bands' fillings are held, with few or no empty bands, so VASP's warnings of too few bands and of their order are expected. The energy is minimised until a step gains under 3 meV, or for at most 16 steps (twice, if those still gain over 30), in PBEsol from the ground state's orbitals, and then in each other functional from the last one's. That aims at the state which grows out of the ground state, though where the hole pulls an empty level down, electrons can drift into it. Charges are Bader's, from critic2, and count the hole's own. They're only a rough guide to a shift, since a hole makes its atom's basin swell, and the border between two atoms of one element moves easily. So a species' gain of Bader electrons overstates what the hole draws from the slab, most of all where its atom is bonded to the surface. A bond here is a distance within about 0.4 Å of the sum of two covalent radii.", "scale": "The calculation gives only differences, so each functional is made to match one measured line of each element, which no shift depends on: F 1s at 694.31 eV in HF gas (as given by Beach, 1985); O 1s at 539.9 eV in H2O gas (as given by Ozaki et al., 2016); C 1s at 290.84 eV in CH4 gas (as given by Wang and Chong, 2025); Al 2p3/2 at 72.7 eV from the Fermi level in aluminium (as given by Preobrajenski et al., 2021), with HSE06 made to match r²SCAN on AlCl3 gas instead; N 1s at 405.52 eV in NH3 gas (as given by Jana and Herbert, 2023). ", "known_errors": "Our lab check was on OH, water and small molecules on oxides, half of them on TiO₂. r²SCAN missed 14 measured shifts between two lines of one element in one sample by 0.30 eV on average, or 11% of their mean size (HSE06 by 0.31 eV and PBEsol by 0.29 eV), and by 1.1 at most, and had the right sign in 14 of the 14 of 0.2 eV or more. It missed 4 distances between lines of unlike elements by 0.34 eV on average, or 0.16% (HSE06 by 0.26 eV and PBEsol by 0.53 eV), and by 0.5 at most. That met our own marks. It had no case like this one, with such a species on this sort of substrate, so these values' errors may be larger. The scale of Al is set in a metallic crystal, and carries over to other materials less well. On such scales r²SCAN's binding energies of gases were off from measurements by -0.1 to +0.1 eV for Sn, -1.2 to -0.3 eV for Ti, -1.1 to -0.3 eV for Cr, +0.3 to +0.4 eV for Fe and +0.2 to +0.9 eV for Co (at most 0.3%), and no other element was tested. A distance between such a line and another element's has that error too, and shifts between like compounds should be surer. On the molecules by which we chose the PAW files, r²SCAN's shifts differed on average from those of all-electron PySCF, whose whole core relaxes, by 0.03 eV for F (3%; 8 molecules; 0.01 eV in the final-state part alone), 0.03 eV for O (2%; 8 molecules; 0.05 eV in the final-state part alone), 0.05 eV for C (1%; 10 molecules; 0.03 eV in the final-state part alone), 0.15 eV for Al (6%; 6 molecules; 0.09 eV in the final-state part alone) and 0.04 eV for N (1%; 8 molecules; 0.02 eV in the final-state part alone). In tests on a few insulators and semiconductors, a line moved by 0.03 eV on average and 0.16 at most with the holes twice as far apart, at the same coverage (21 holes, in PBEsol); by 0.03 eV on average and 0.10 at most with a thicker slab (9 holes, in PBEsol); by 0.01 eV on average and 0.08 at most with a finer k-mesh (15 holes, in PBEsol); by 0.03 eV on average and 0.13 at most with a cutoff of 600 eV and exact projectors (9 holes, in r²SCAN). Between our thin slabs of one compound, the distance of the substrate's own lines from each other varies by up to about 0.4 eV (0.7 in SrTiO₃). No shift of a surface species from a free molecule was checked against measurements, and such a one also has the error of the face's vacuum level. The lines are for this coverage, and include the field of the species in the other cells. In three PBEsol tests outside metals, a quarter of the coverage moved a line by 0.14 to 0.37 eV, or 14 to 27% of the species' change to the vacuum level. A line also depends on its structure: bonds 0.02 Å shorter moved one molecule's Hf 4f by 0.22 eV.", "not_calculated": "The lines of 2 further sorts of atom in or beside the species.", "substrate": {"about": "Its own lines are of a hole on one atom near the clean slab's middle, which is only 4 Å under its outermost atoms, moved by their initial-state shifts to the mean of that element's atoms there.", "binding_energy_eV": {"Al 2p3/2": {"r²SCAN": 77.53, "HSE06": 77.4, "PBEsol": 77.48}, "N 1s": {"r²SCAN": 401.11, "HSE06": 401.12, "PBEsol": 401.35}}, "electronic_permittivity_in_the_slab's_middle_in_r²SCAN": 4.3, "change_of_the_vacuum_level_from_the_clean_face's_in_r²SCAN_eV": 0.35}, "lines": [{"line": "F 1s", "atom": "F1", "which_is": "F, bonded to Al of the surface", "atoms_like_it_with_itself": 1, "bond_lengths_ang": {"surface Al": [1.68]}, "height_over_the_clean_face's_outermost_heavy_atom_ang": 1.7, "binding_energy_eV": {"r²SCAN": 688.72, "HSE06": 688.55, "PBEsol": 688.78}, "shifts": [{"from": "free Hhfac's F bonded to C (the mean of 3 such atoms, at 694.56 eV in r²SCAN, which lie from 694.52 to 694.63)", "eV": {"r²SCAN": -5.84, "HSE06": -6.04, "PBEsol": -5.74}, "initial-state_part_in_r²SCAN_eV": -4.37, "final-state_part_in_r²SCAN_eV": -1.47}], "in_r²SCAN": {"bader_charge_without_and_with_the_hole_e": [-0.87, -0.02], "species'_gain_of_bader_electrons_with_the_hole": 0.11, "correction_for_the_hole's_images_already_included_eV": 3.59}}, {"line": "O 1s", "atom": "O2", "which_is": "O in C5H2F5O2, bonded to C, and to Al of the surface", "atoms_like_it_with_itself": 1, "bond_lengths_ang": {"C": [1.42], "surface Al": [1.83]}, "hydrogen_bonds": ["accepted from O, 1.66 Å from the H"], "height_over_the_clean_face's_outermost_heavy_atom_ang": 1.7, "binding_energy_eV": {"r²SCAN": 536.85, "HSE06": 536.8, "PBEsol": 536.97}, "shifts": [{"from": "free Hhfac's O bonded to C", "eV": {"HSE06": -2.11, "PBEsol": -1.98}, "initial-state_part_in_r²SCAN_eV": -0.88, "final-state_part_in_r²SCAN_eV": -1.17}], "in_r²SCAN": {"bader_charge_without_and_with_the_hole_e": [-1.3, -0.76], "species'_gain_of_bader_electrons_with_the_hole": 0.31, "correction_for_the_hole's_images_already_included_eV": 3.61}}, {"line": "C 1s", "atom": "C3", "which_is": "C in C5H2F5O2, bonded to O and 2 C, and to N of the surface", "atoms_like_it_with_itself": 1, "bond_lengths_ang": {"O": [1.42], "C": [1.53, 1.66], "surface N": [1.46]}, "height_over_the_clean_face's_outermost_heavy_atom_ang": 1.3, "binding_energy_eV": {"r²SCAN": 293.01, "HSE06": 293.13, "PBEsol": 293.03}, "shifts": [{"from": "free Hhfac's C bonded to O and 2 C (the one at 294.47 eV in r²SCAN, 1.23, 1.43 and 1.54 Å from its heavy neighbours)", "eV": {"r²SCAN": -1.46, "HSE06": -1.6, "PBEsol": -1.33}, "initial-state_part_in_r²SCAN_eV": 0.21, "final-state_part_in_r²SCAN_eV": -1.67}], "in_r²SCAN": {"bader_charge_without_and_with_the_hole_e": [0.93, -0.11], "species'_gain_of_bader_electrons_with_the_hole": 0.72, "correction_for_the_hole's_images_already_included_eV": 3.59}}, {"line": "F 1s", "atom": "F4", "which_is": "F in C5H2F5O2, bonded to C, and to Al of the surface", "atoms_like_it_with_itself": 1, "bond_lengths_ang": {"C": [1.48], "surface Al": [2.06]}, "height_over_the_clean_face's_outermost_heavy_atom_ang": 1.7, "binding_energy_eV": {"r²SCAN": 693.13, "HSE06": 693.06, "PBEsol": 693.05}, "shifts": [{"from": "free Hhfac's F bonded to C (the mean of 3 such atoms, at 694.42 eV in r²SCAN)", "eV": {"r²SCAN": -1.29, "HSE06": -1.42, "PBEsol": -1.33}, "initial-state_part_in_r²SCAN_eV": 0.59, "final-state_part_in_r²SCAN_eV": -1.88}], "in_r²SCAN": {"bader_charge_without_and_with_the_hole_e": [-0.7, 0.0], "species'_gain_of_bader_electrons_with_the_hole": 0.18, "correction_for_the_hole's_images_already_included_eV": 3.67}}, {"line": "O 1s", "atom": "O5", "which_is": "O in C5H2F5O2, bonded to H and C, and to Al of the surface", "atoms_like_it_with_itself": 1, "bond_lengths_ang": {"H": [1.01], "C": [1.42], "surface Al": [1.93]}, "hydrogen_bonds": ["donated to O, 1.66 Å from the H"], "height_over_the_clean_face's_outermost_heavy_atom_ang": 1.8, "binding_energy_eV": {"r²SCAN": 539.41, "HSE06": 539.39, "PBEsol": 539.39}, "shifts": [{"from": "free Hhfac's O bonded to H and C", "eV": {"r²SCAN": -1.02, "HSE06": -1.02, "PBEsol": -1.01}, "initial-state_part_in_r²SCAN_eV": 0.14, "final-state_part_in_r²SCAN_eV": -1.16}], "in_r²SCAN": {"bader_charge_without_and_with_the_hole_e": [-1.3, -0.8], "species'_gain_of_bader_electrons_with_the_hole": 0.22, "correction_for_the_hole's_images_already_included_eV": 3.69}}, {"line": "C 1s", "atom": "C6", "which_is": "C in C5H2F5O2, bonded to H and 2 C, and to N of the surface", "atoms_like_it_with_itself": 1, "bond_lengths_ang": {"H": [1.1], "C": [1.49, 1.66], "surface N": [1.49]}, "height_over_the_clean_face's_outermost_heavy_atom_ang": 1.4, "binding_energy_eV": {"r²SCAN": 291.62, "HSE06": 291.7, "PBEsol": 291.63}, "shifts": [{"from": "free Hhfac's C bonded to H and 2 C", "eV": {"r²SCAN": -0.17, "HSE06": -0.13, "PBEsol": -0.18}, "initial-state_part_in_r²SCAN_eV": 1.31, "final-state_part_in_r²SCAN_eV": -1.48}], "in_r²SCAN": {"bader_charge_without_and_with_the_hole_e": [0.34, -0.69], "species'_gain_of_bader_electrons_with_the_hole": 0.68, "correction_for_the_hole's_images_already_included_eV": 3.61}}, {"line": "F 1s", "atom": "F7", "which_is": "F in C5H2F5O2, bonded to C", "atoms_like_it_with_itself": 4, "bond_lengths_ang": {"C": [1.31]}, "height_over_the_clean_face's_outermost_heavy_atom_ang": 3.8, "binding_energy_eV": {"r²SCAN": 693.42, "HSE06": 693.39, "PBEsol": 693.42}, "shifts": [{"from": "free Hhfac's F bonded to C (the mean of 6 such atoms, at 694.49 eV in r²SCAN, which lie from 694.41 to 694.63)", "eV": {"r²SCAN": -1.07, "HSE06": -1.15, "PBEsol": -1.03}, "initial-state_part_in_r²SCAN_eV": 0.12, "final-state_part_in_r²SCAN_eV": -1.19}], "in_r²SCAN": {"bader_charge_without_and_with_the_hole_e": [-0.66, 0.07], "species'_gain_of_bader_electrons_with_the_hole": 0.25, "range_of_the_like_atoms'_initial-state_shifts_from_this_one_eV": [-0.12, 0.29], "correction_for_the_hole's_images_already_included_eV": 4.01}}, {"line": "C 1s", "atom": "C8", "which_is": "C in C5H2F5O2, bonded to 3 F and C", "atoms_like_it_with_itself": 1, "bond_lengths_ang": {"F": [1.3, 1.32, 1.48], "C": [1.53]}, "height_over_the_clean_face's_outermost_heavy_atom_ang": 2.3, "doubt": "Its energy was slow to settle, probably as electrons drifted into a level that the hole pulls down. So every functional's value may include some or all of that transfer, and a measured line may be split, or lie higher. ", "binding_energy_eV": {"r²SCAN": 297.28, "HSE06": 297.66, "PBEsol": 297.1}, "shifts": [{"from": "free Hhfac's C bonded to 3 F and C (the one at 298.76 eV in r²SCAN, 1.32, 1.34, 1.35 and 1.54 Å from its heavy neighbours)", "eV": {"r²SCAN": -1.47, "HSE06": -1.39, "PBEsol": -1.45}, "initial-state_part_in_r²SCAN_eV": 0.26, "final-state_part_in_r²SCAN_eV": -1.73}], "in_r²SCAN": {"bader_charge_without_and_with_the_hole_e": [1.75, 0.84], "species'_gain_of_bader_electrons_with_the_hole": 0.44, "correction_for_the_hole's_images_already_included_eV": 3.65}}, {"line": "Al 2p3/2", "atom": "Al9", "which_is": "surface Al bonded to 3 N, and to O of the species", "atoms_like_it_with_itself": 2, "bond_lengths_ang": {"N": [1.83, 1.84, 1.95], "species O": [1.83]}, "height_over_the_clean_face's_outermost_heavy_atom_ang": 0.0, "binding_energy_eV": {"r²SCAN": 78.69, "HSE06": 78.59, "PBEsol": 78.57}, "shifts": [{"from": "the substrate's own line", "eV": {"r²SCAN": 1.16, "HSE06": 1.18, "PBEsol": 1.08}, "initial-state_part_in_r²SCAN_eV": 0.91, "final-state_part_in_r²SCAN_eV": 0.25}], "in_r²SCAN": {"bader_charge_without_and_with_the_hole_e": [2.42, 2.72], "correction_for_the_hole's_images_already_included_eV": 3.4}}, {"line": "N 1s", "atom": "N10", "which_is": "surface N bonded to 3 Al, and to C of the species", "atoms_like_it_with_itself": 2, "bond_lengths_ang": {"Al": [1.86, 1.95, 1.96], "species C": [1.46]}, "height_over_the_clean_face's_outermost_heavy_atom_ang": 0.0, "binding_energy_eV": {"r²SCAN": 402.57, "HSE06": 402.61, "PBEsol": 402.76}, "shifts": [{"from": "the substrate's own line", "eV": {"r²SCAN": 1.46, "HSE06": 1.48, "PBEsol": 1.41}, "initial-state_part_in_r²SCAN_eV": 1.02, "final-state_part_in_r²SCAN_eV": 0.44}], "in_r²SCAN": {"bader_charge_without_and_with_the_hole_e": [-1.89, -1.52], "range_of_the_like_atoms'_initial-state_shifts_from_this_one_eV": [0.0, 0.12], "correction_for_the_hole's_images_already_included_eV": 3.46}}, {"line": "Al 2p3/2", "atom": "Al11", "which_is": "surface Al bonded to 3 N, and to F of the species", "atoms_like_it_with_itself": 1, "bond_lengths_ang": {"N": [1.82, 1.92, 1.94], "species F": [1.68]}, "height_over_the_clean_face's_outermost_heavy_atom_ang": 0.1, "binding_energy_eV": {"r²SCAN": 77.47, "HSE06": 77.35, "PBEsol": 77.41}, "shifts": [{"from": "the substrate's own line", "eV": {"r²SCAN": -0.07, "HSE06": -0.05, "PBEsol": -0.07}, "initial-state_part_in_r²SCAN_eV": -0.5, "final-state_part_in_r²SCAN_eV": 0.43}], "in_r²SCAN": {"bader_charge_without_and_with_the_hole_e": [2.43, 2.78], "correction_for_the_hole's_images_already_included_eV": 3.4}}, {"line": "Al 2p3/2", "atom": "Al12", "which_is": "surface Al bonded to 3 N, and to F of the species", "atoms_like_it_with_itself": 1, "bond_lengths_ang": {"N": [1.78, 1.84, 1.89], "species F": [2.06]}, "height_over_the_clean_face's_outermost_heavy_atom_ang": -0.1, "binding_energy_eV": {"r²SCAN": 78.43, "HSE06": 78.34, "PBEsol": 78.34}, "shifts": [{"from": "the substrate's own line", "eV": {"r²SCAN": 0.9, "HSE06": 0.94, "PBEsol": 0.86}, "initial-state_part_in_r²SCAN_eV": 0.66, "final-state_part_in_r²SCAN_eV": 0.24}], "in_r²SCAN": {"bader_charge_without_and_with_the_hole_e": [2.4, 2.66], "correction_for_the_hole's_images_already_included_eV": 3.36}}], "agreement_of_the_functionals": {"shifts_whose_sign_they_agree_on": 11, "shifts_whose_sign_they_disagree_on": 0, "other_shifts_within_0.1_eV_of_zero_in_one_or_more": 1, "their_mean_span": "0.11 eV, or 8% of the shifts' mean size"}, "clean_face's_top_atoms'_binding_energies_in_r²SCAN_eV": ["N bonded to 3 Al, 0.0 Å deep: 400.17", "Al bonded to 3 N, 0.2 Å deep: 78.31", "Al bonded to 4 N, 0.8 Å deep: 77.14", "N bonded to 4 Al, 0.8 Å deep: 401.69"], "structure": {"about": "In Å, with z along the outward normal. The atoms with lines are numbered, and the rest of the species and the slab's nearest atoms follow.", "cell_ang": [[10.556, 0.0, 0.0], [-4.685, 8.773, 0.0], [0.0, 0.0, 23.0]], "atoms": ["F1 0.00 0.00 0.00", "O2 -1.25 -5.30 -0.02", "C3 -2.12 -4.25 -0.41", "F4 -2.73 -1.94 0.02", "O5 -3.09 -7.01 0.13", "C6 -3.70 -4.75 -0.37", "F7 -5.38 -5.03 2.07", "C8 -1.98 -3.08 0.58", "Al9 -0.66 -5.51 -1.74", "N10 -1.67 -3.85 -1.74", "Al11 -0.31 0.47 -1.58", "Al12 -3.04 -0.99 -1.78", "C -3.83 -5.89 0.58", "F -0.77 -2.65 0.73", "F -2.55 -3.28 1.75", "C -4.62 -6.02 1.63", "F -4.75 -7.09 2.36", "H -4.32 -3.91 -0.01", "H -2.15 -6.67 0.24", "N -4.12 -5.26 -1.71", "N -3.89 0.57 -1.71", "N -1.14 2.08 -1.71", "N 0.98 -5.30 -2.54", "N -1.72 -6.75 -2.60", "N -1.35 -0.88 -2.51", "Al -3.23 -3.98 -2.74", "N -4.10 -2.34 -2.58", "N 1.35 0.58 -2.54", "Al -3.34 -7.03 -1.78", "Al -0.44 -2.52 -2.47", "Al -2.77 1.81 -2.47", "Al -5.50 0.37 -2.53", "Al -5.83 -2.36 -1.96", "Al -0.05 3.26 -2.48", "Al -1.62 -0.34 -4.32", "Al -4.37 -1.77 -4.41", "Al 0.70 -4.75 -4.36", "N -2.91 -4.54 -4.44", "N -0.21 -3.08 -4.32", "Al -2.02 -6.23 -4.40", "Al 2.23 -1.10 -2.47", "Al 2.05 -3.96 -1.90", "Al 1.10 1.10 -4.34"]}, "run_times": ["the ground state of a slab in VASP, in PBEsol and then r²SCAN and then HSE06, with its answer to a field (111 atoms): 602 s on 16 vCPUs (Intel Xeon).", "a core hole of a slab in VASP, in PBEsol and then r²SCAN and then HSE06, 12 runs (111 atoms): 348 to 735 s each on 16 vCPUs (AMD EPYC, Intel Xeon)."]}